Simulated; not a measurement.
{"formula": "Cs2Sb4O11", "space_group": "C2/m", "property": "effective masses", "method": {"name": "r²SCAN without spin–orbit coupling or phonons, as the bare bands' conductivity masses, averaged over each edge's carriers at 300 K", "program": "The DFT code and BoltzTraP2 26.3.1", "known_error": "We have no test on bands as narrow as its holes', whose masses depend strongly on the functional, and whose real carriers often hop as small polarons, while in our tests the electrons' masses of 12 semiconductors were 8% off HSE06's."}, "notes": ["A carrier's mass is the harmonic mean over directions.", "The distance to the next band is the least at one k-point, among the states within 0.1 eV of the edge.", "A density-of-states mass gives the effective density of states at 300 K, and can lie under the conductivity mass where a band isn't parabolic.", "Coordinates of k are in the reciprocal axes of the conventional cell.", "The remaining notes are on the crystal's structure and ground state.", "The gap in r²SCAN is typically 20 to 30% too narrow, by our tests."], "caution": "Some of these results are doubtful; see the notes after them.", "structure": {"cell": {"a": 19.755, "b": 7.665, "c": 7.335, "beta": 96.34}, "sites": [["Cs", "4i", 0.0051, 0, 0.2508], ["Cs", "4i", 0.2265, 0, 0.0033], ["Sb", "4i", 0.4239, 0, 0.381], ["Sb", "4i", 0.4288, 0, 0.8991], ["Sb", "8j", 0.1742, 0.2444, 0.44], ["O", "4g", 0, 0.332, 0], ["O", "4i", 0.1598, 0, 0.3734], ["O", "4i", 0.3335, 0, 0.4875], ["O", "4i", 0.3847, 0, 0.1282], ["O", "4i", 0.4773, 0, 0.6532], ["O", "8j", 0.0905, 0.2491, 0.5736], ["O", "8j", 0.1268, 0.3032, 0.1968], ["O", "8j", 0.2385, 0.2152, 0.6644]], "relaxed_in": "r²SCAN", "starting_structure": "a measured one from the Crystallography Open Database"}, "values": {"electron_mass_mₑ": 0.39, "electron_masses_by_direction_mₑ": {"at 23° from [101]": 0.36, "along b": 0.38, "at 27° from [10−1]": 0.45}, "electron_density_of_states_mass_mₑ": 0.39, "effective_density_of_conduction_states_at_300_K_per_cm3": 6e+18, "conduction_bottom_at": "Γ", "distance_to_the_next_conduction_band_eV": 1.5, "hole_mass_mₑ": 18, "hole_masses_by_direction_mₑ": {"at 4° from the normal to the ab plane": 12, "along b": 16, "at 4° from a": 45}, "hole_density_of_states_mass_mₑ": 12, "effective_density_of_valence_states_at_300_K_per_cm3": 1e+21, "valence_top_at": "zone-boundary point k = (1, 0, 0)", "distance_to_the_next_valence_band_eV": 0.0}, "ground_state": {"method": "r²SCAN", "program": "dft", "energy_above_hull_meV_per_atom": 0, "magnetic_order": "none"}, "notes_on_the_results": {"notes": ["HSE06 puts the valence top at zone-boundary point k = (0.5, 0.5, −0.5), so the holes' masses may differ from these."]}, "run_times": {"this_property": ["r²SCAN single point with band energies, 6 runs (34 atoms, 24 k-points): from 15 s (bands at 32 k-points) to 1.8 min (bands at 320 k-points) on 16 vCPUs (AMD EPYC), summing to 5.3 min.", "BoltzTraP2, band interpolation and Boltzmann transport (34 atoms, 12 bands, 468 irreducible k-points): 14 s on 4 vCPUs (AMD EPYC).", "Together these used 87 vCPU-minutes."]}}